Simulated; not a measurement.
{"formula": "PtTeSe4", "space_group": "C2/m", "property": "point defect", "of": {"defect": "Se vacancy", "site": ["Se", "4i", 0.1329, 0, 0.3474]}, "method": {"name": "HSE06 supercell at one k-point, with the atoms held where r²SCAN+rVV10 left them after a search in PBEsol, and corrected for its size", "program": "VASP 6.6.1, with our DFT code for the band gap and the permittivities, and pydefect 0.10.1 for the correction", "known_error": "Seven anion vacancies' levels were 0.5 eV from measured ones on average."}, "notes": ["The remaining notes are on the crystal's structure and ground state.", "Without spin–orbit coupling, a narrow gap in r²SCAN+rVV10 of a compound of Sb, Te, Hg or Tl can be too wide as well as too narrow."], "caution": "Some of these results are doubtful; see the notes after them.", "structure": {"cell": {"a": 12.075, "b": 3.797, "c": 6.588, "beta": 101.02}, "sites": [["Pt", "2a", 0, 0, 0], ["Te", "2d", 0, 0.5, 0.5], ["Se", "4i", 0.1329, 0, 0.3474], ["Se", "4i", 0.3791, 0, 0.0923]], "relaxed_in": "r²SCAN+rVV10", "starting_structure": "a calculated one from the Open Quantum Materials Database"}, "values": {"host_band_gap_eV": 0.43, "stable_charges": [0], "further_charges_may_be_stable": true, "transition_levels": []}, "ground_state": {"method": "r²SCAN+rVV10", "program": "our DFT code", "energy_above_hull_meV_per_atom": 63, "magnetic_order": "none"}, "notes_on_the_results": {"notes": ["Charges from +2 to 0 were calculated, in a supercell of 48 atoms whose images lie 10.1 Å apart. There, at one mean-value k-point, away from Γ, VASP relaxed seven defect structures with PBEsol, and then, with r²SCAN+rVV10, the best at each charge that the defect held. A relaxation stops, often at its first step in the second functional, once it is predicted to gain under 4 meV more in the first or 8 meV in the second, and that gain is counted. One that runs out of steps may have up to 50 meV left. The size correction (after Kumagai and Oba) uses a static permittivity of 13 to 63 by axis, from our DFT code's perturbation theory with r²SCAN. That functional gives this crystal a direct gap of only 0.40 eV, so the permittivity is a rough one, from a coarse k-mesh that avoids the points of high symmetry. Of two sites it is on the one that is lowest at a charge of +2, by 0.40 eV in PBEsol. Its other charges were started only there, and on another site its levels may differ.", "VASP then ran HSE06 on one of the defect's structures and on the perfect cell, with the atoms held. Those are the states that were stable in r²SCAN or might become so, and the hybrid hasn't tested any other charge. The valence-band top is the perfect cell's highest level, moved by r²SCAN's step from its k-point to the true top, and the gap of 0.4 eV is HSE06's by our DFT code. These values leave out spin–orbit coupling, which widens the ground state's gap by 0.02 eV.", "The defect is neutral at every Fermi level, with no level found in the gap. No positive state was found to be stable in the gap. No negative state was found to be stable in the gap.", "Counting from the valence-band top, the study from r²SCAN+rVV10's energies, in the same gap, has no level in the gap.", "At a charge of 0, its nearest Pt (at first 2.53 Å away) moves about 0.05 Å outwards, and its 2 nearest Te (at first 2.79 Å away) move about 0.15 Å inwards.", "No run was made at a negative charge, since the search stops where PBEsol shows no level of the defect's own for more electrons, so such a state isn't ruled out.", "The remaining notes are on the crystal's structure and ground state.", "The crystal's relaxation began in space group P-1 with 6 atoms in the primitive cell, and ended within 0.03 Å of the higher symmetry of space group C2/m."]}, "run_times": {"this_property": ["Our DFT code, r²SCAN single point, 2 runs (6 atoms): 6 s (72 k-points) and 15 s (288 k-points) on 4 vCPUs (AMD EPYC).", "Our DFT code, r²SCAN single point with band energies (6 atoms, 160 k-points, bands at 390 k-points): 10 s on 16 vCPUs (AMD EPYC).", "Our DFT code, r²SCAN single point with band energies, 2 runs (6 atoms, 160 k-points): 14 s (bands at 91 k-points) and 14 s (bands at 90 k-points) on 4 vCPUs (AMD EPYC).", "Our DFT code, HSE06 single point with band energies, 3 runs (6 atoms, 112 k-points): from 3.0 min (bands at 9 k-points) to 4.0 min (bands at 14 k-points) on 16 vCPUs (AMD EPYC), summing to 10 min.", "Our DFT code, HSE06 single point (6 atoms, 112 k-points): 87 s on 16 vCPUs (AMD EPYC).", "Our DFT code, r²SCAN single point with band energies (6 atoms, 128 k-points, bands at 4 k-points): 10 s on 4 vCPUs (AMD EPYC).", "Our DFT code, r²SCAN DFPT permittivity and Born charges with their ground state (6 atoms, 72 k-points): 91 s on 16 vCPUs (AMD EPYC).", "Our DFT code, r²SCAN DFPT Γ-point phonons with their ground state (6 atoms, 72 k-points): 4.5 min on 16 vCPUs (AMD EPYC).", "pydefect, finite-size charge corrections, 4 runs: 2 to 4 s each on 4 vCPUs (Intel Xeon), summing to 12 s.", "Its runs, timed or not, include those on the perfect crystal, and the semilocal search for the defect's structures."]}}